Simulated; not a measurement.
{"formula": "SrNiGa3", "space_group": "Cmcm", "property": "optical response and colour of a metal", "method": {"name": "r²SCAN", "program": "dft", "known_error": "In our tests on 21 metals, its reflectance near 633 nm missed the measured one by 4 percentage points in the median, but by 19 to 28 in copper, TiN and AuAl₂, and in an earlier test by 38 in VN."}, "notes": ["The spectrum is that of independent particles, without local fields or spin–orbit coupling. The free electrons' damping isn't calculated, but taken as 0.1 eV. The transitions between bands are smeared by 0.1 eV, and their lifetimes, which would smooth peaks and dips, are left out.", "A reflectance is a flat surface's at normal incidence, and the colour is that of its mirror reflection in daylight. They and ε are means over polarisations. The film is free-standing and has that mean ε, and the sunlight is AM1.5G. The sphere is far smaller than the wavelength, and a value for a range is a mean over photon energy. The dip is the lowest clear local minimum from 390 to 750 nm, and its place is only rough.", "The lowest plasmon is taken as the first energy at which ε₁ rises through zero with an ε₂ under 2, or under 5 if that zero is sharp. The strongest peak of energy loss can lie far higher. Over 8 eV ε₁ often grazes zero, so the plasmon can be many eV wide, and another zero could have counted. Its energy hasn't been tested against measurement."], "structure": {"cell": {"a": 6.253, "b": 10.17, "c": 5.953}, "sites": [["Sr", "4c", 0, 0.241, 0.25], ["Ni", "4c", 0, 0.8988, 0.25], ["Ga", "4c", 0, 0.6621, 0.25], ["Ga", "8e", 0.2614, 0, 0]], "relaxed_in": "r²SCAN", "starting_structure": "a guess, made by putting other elements into another crystal's structure, and relaxing or resizing it with learned potentials"}, "values": {"unscreened_plasma_energy_of_free_electrons_eV": 4.03, "least_unscreened_plasma_energy_over_polarisations_eV": 3.74, "polarisation_of_plasmon_and_onset": "along c", "lowest_plasmon_eV": 12.75, "interband_onset_eV": null, "reflectance_percent": {"450 nm": 46, "550 nm": 57, "633 nm": 61, "650 nm": 62}, "permittivity_at_633_nm": {"ε1": -6.6, "ε2": 17}, "dip_in_reflectance": {"wavelength_nm": 440, "reflectance_percent": 45}, "interband_ε2": {"0.5 eV": 80, "0.75 eV": 51, "1 eV": 38, "1.25 eV": 34, "1.5 eV": 25, "2 eV": 17, "3 eV": 13, "5 eV": 7.7}, "plasmonic_quality_−ε1/ε2_at_633_nm": 0.39, "colour_CIELAB": {"L*": 80, "a*": 0, "b*": 10, "C*": 10}, "sunlight_absorbed_by_an_opaque_piece_percent": 38, "daylight_through_a_10_nm_film_percent": 29, "width_of_hyperbolic_range_eV": 0.0, "absorption_of_a_small_sphere_in_water_um2_per_um3": {"400 to 700 nm": 19, "700 to 1350 nm": 4.8}, "mean_interband_ε2_from_800_to_2500_nm": 43}, "ground_state": {"method": "r²SCAN", "program": "dft", "energy_above_hull_meV_per_atom": 57, "magnetic_order": "none"}, "notes_on_the_results": {"notes": ["The free electrons' plasma energy is 4.03 eV (4.0 along a, 3.7 along b and 4.3 along c). The plasmon is given for light polarised along c, where the crystal conducts best. With the transitions between bands, the lowest plasmon lies at 12.75 eV, where that polarisation's ε₁ rises through zero and ε₂, with the free electrons' part, is 0.43.", "For light polarised along c, the ε₂ of the transitions between bands is already over 1 at 0.3 eV, the lowest energy that is looked at, so no onset is given. A clear window, in which it stays under 1 just above the plasmon, is looked for only where the plasmon lies under 5 eV.", "At 633 nm, depending on the polarisation, it reflects 58% along a, 64% along b and 60% along c, a contrast of 6 points.", "The absorption of a small sphere of it in water has no strong, clear peak between 0.5 and 5 eV, but rises to 69 μm² per μm³ by 5 eV. The sphere's plasmon needs ε₁ near −3.5 and a small ε₂.", "From 2.75 eV to 3.54 eV, ε₁ is negative for one polarisation and positive for another. But to count as hyperbolic it has to be larger in size than ε₂ in both, and no such range is 0.05 eV wide. Within that stretch it comes nearest at 3.32 eV, where ε is −2.0 + 12i along a, 1.6 + 10i along b and −3.7 + 14i along c."]}, "run_times": {"this_property": ["r²SCAN single point with independent-particle optics (10 atoms, 300 k-points, 150-point k-mesh for the optics, 145 bands, k·p interpolation between the k-points): 2.4 min on 4 vCPUs (Intel Xeon)."]}}